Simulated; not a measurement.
{"formula": "PbS", "space_group": "Fm-3m", "property": "surface energy and band edges", "of": {"face": "(1 1 1)", "termination": "half a plane of Pb, with S at 1.71 Å beneath it as cut"}, "method": {"name": "r²SCAN+rVV10 on a slab, with HSE06 for the band edges that are marked so", "program": "dft", "known_error": "In our tests on ten faces, ionisation energies were on average 0.4 eV off in HSE06 and 0.8 in r²SCAN, and up to 1.1 and 1.7 too low (MgO), and seven faces' affinities 0.3 and 0.4 eV off on average, and up to 0.9 and 1.2; the surface energy is untested."}, "notes": ["The cut leaves half of one plane on each side, and a face that ends in a whole plane can have very different values.", "The cut breaks 19.6 Pb–S (2.97 Å) bonds per nm², for the two new faces together.", "The slab is bare and stoichiometric. A learned potential (PET-OMat) chose its cut and starting positions, from which r²SCAN+rVV10 relaxed it, with its middle held. A reconstruction may have been missed.", "The remaining notes are on the crystal's structure and ground state.", "The ground state's two gaps alone don't show whether spin–orbit coupling has inverted the bands.", "Without spin–orbit coupling, the gap in r²SCAN+rVV10 of a compound of Pb, Bi or Po can be far wider than the real one, as it is in PbTe and Bi₂Te₃.", "With spin–orbit coupling a gap in r²SCAN+rVV10 is usually too narrow, unless the bands are inverted, so it needn't be nearer the real one than the gap without."], "caution": "Some of these results are doubtful; see the notes after them.", "structure": {"cell": {"a": 5.941}, "sites": [["Pb", "4a", 0, 0, 0], ["S", "4b", 0.5, 0.5, 0.5]], "relaxed_in": "r²SCAN+rVV10", "starting_structure": "a calculated one from the Materials Project", "slab": {"atoms": 28, "thickness_A": 24.0, "surface_cell": {"a": 4.2, "b": 7.28, "gamma": 90.0}}}, "values": {"surface_energy_J_per_m2": 0.55, "ionisation_energy_eV": 3.85, "electron_affinity_eV": 3.27, "ionisation_energy_hse06_eV": 3.93, "electron_affinity_hse06_eV": 3.13, "gap_at_face_eV": 0.58, "tensile_surface_stress_averaged_over_directions_N_per_m": 0.2, "outer_atoms_move_out_from_slab_middle_A": {"Pb": -0.33}}, "measured": ["Measured on PbS (Fm-3m): electron affinity 4.6 eV (300 K).", "Measured on PbS (Fm-3m): ionisation energy 5 eV (photoemission threshold)."], "ground_state": {"method": "r²SCAN+rVV10", "program": "dft", "energy_above_hull_meV_per_atom": 0, "magnetic_order": "none"}, "notes_on_the_results": {"notes": ["The values leave out spin–orbit coupling, which takes the crystal's gap from 0.58 to 0.10 eV, and can move both band edges. If it inverts the bands, the real face may have states that cross the gap.", "The remaining notes are on the crystal's structure and ground state.", "The crystal's relaxation began in space group Pnma with 8 atoms in the primitive cell, and ended within 0.03 Å of the higher symmetry of space group Fm-3m."]}, "run_times": {"this_property": ["The learned potential PET-OMat, first guess at the structure, which DFT may not use (2 atoms): 4 s on 4 vCPUs (AMD EPYC).", "The learned potential PET-OMat, screening and relaxations of candidate slabs, 3 runs (at most 128 atoms): from 28 s (1 face) to 49 s (7 faces) on 16 vCPUs (AMD EPYC), summing to 2.0 min.", "r²SCAN+rVV10 relaxation in a fixed cell (10 atoms, 36 k-points, cell with vacuum, 5 steps): 24 s on 4 vCPUs (Intel Xeon).", "r²SCAN+rVV10 relaxation in a fixed cell, 7 runs (cell with vacuum): from 13 s (14 atoms, 36 k-points, 5 steps) to 68 s (64 atoms, 8 k-points, 6 steps) on 16 vCPUs (Intel Xeon), summing to 4.2 min.", "r²SCAN+rVV10 single point, 9 runs: from 7 s (2 atoms, 588 k-points) to 23 s (20 atoms, 12 k-points, cell with vacuum) on 4 vCPUs (Intel Xeon), summing to 2.1 min.", "r²SCAN+rVV10 single point, 7 runs (cell with vacuum): from 15 s (24 atoms, 25 k-points) to 76 s (48 atoms, 15 k-points) on 16 vCPUs (Intel Xeon), summing to 3.9 min.", "r²SCAN+rVV10 single point with band energies, 4 runs (cell with vacuum): from 13 s (14 atoms, 49 k-points, bands at 23 k-points) to 1.8 min (64 atoms, 15 k-points, bands at 18 k-points) on 16 vCPUs (Intel Xeon), summing to 4.1 min.", "r²SCAN+rVV10 single point with band energies (2 atoms, 7×7×7 k-mesh, bands at 1 k-point): 4 s on 4 vCPUs (Intel Xeon).", "HSE06 single point with band energies (2 atoms, 7×7×7 k-mesh, bands at 1 k-point): 11 s on 16 vCPUs (AMD EPYC).", "HSE06 single point, 4 runs (cell with vacuum): from 12 s (10 atoms, 16 k-points) to 4.1 min (48 atoms, 6 k-points) on 16 vCPUs (Intel Xeon), summing to 6.9 min.", "Together these used 5.8 vCPU-hours.", "These runs were for 4 cuts of its faces together."]}}